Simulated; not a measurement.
{"material": "Sb(0001) on NbN(001) (rock salt structure)", "family": "metal films on conducting carbides and nitrides", "design": {"metal": "Sb(0001)", "substrate": "NbN(001)"}, "interface": "Sb(0001) on NbN(001) (rock salt structure)", "metal_structure": "α-arsenic", "model": "A clean film on a clean face, at 0 K. It is strained to a common cell with at least six of its atoms to a layer, and never to a smaller one or a multiple of that, even where the two lattices match, so it usually meets the face at many different sites. The work of adhesion is the work to part them, or twice the metal's surface energy if that is less. The contact angle follows from it by the Young–Dupré equation.", "method": "r²SCAN+rVV10 with PAW at 450 eV, in the DFT code. The learned potential PET-MAD searched for the face's reconstruction and the film's placing, and DFT relaxed the lowest that it found, with the ceramic's lower half held and the film's outer layers rigid. There is no dipole correction. Each material's crystal and surface energy, and an insulator's band edges, were calculated once beforehand, and aren't among this design's timed runs.", "check_against_measurements": {"summary": "The work of adhesion was compared with published wetting, mostly read at second hand (Samsonov 1980, Xiao 1996, Nicholas 1998, Frage 2002, and others). Nearly all is of liquid drops, whose works were divided by 0.78, the median ratio of the liquids' measured tensions to the calculated surface energies. Only six pairs on these crystals were scored, too few for a verdict. Changes between Ag, Cu, Co and Ni on TiN were 0.89 J/m² off, against 1.68 for predicting none. The one change of substrate was 2.7 J/m² off, against a single doubtful angle for Co on ZrN, so the least change is supported only for a change of metal. On TiN and TiC, Ag, Cu, Co and Sn came out 0.5 to 1.2 J/m² too high. Pairs that reacted in the laboratory or were disputed were left out, though some are allowed here, such as Co on TiC. The angle was not scored, and the height is unchecked. Those six are all on the rock salt structure. Two that were found later, Cu on Mo₂C and Ag on Ti₂SnC, were missed by 0.1 and 0.2 J/m². The second was calculated to wet fully, so its value is just twice silver's surface energy. The other structures are unchecked, as are films of Sb, Bi and compounds.", "properties": {"work of adhesion": {"bar": "missed, with an error in a change of 1.30 J/m² where at most 0.45 was allowed, on 4 independent changes where 8 were needed", "least_change_taken_as_resolved": "1.5 J/m²"}}}, "work_of_adhesion_J_per_m2": 0.6, "work_to_part_J_per_m2": 0.92, "work_to_part_before_sides_relax_J_per_m2": 1.2, "work_to_part_by_PET_MAD_J_per_m2": 0.53, "given_back_as_sides_relax_J_per_m2": {"film": 0.09, "ceramic": 0.2}, "contact_angle_degrees": 0, "metal_surface_energy_J_per_m2": 0.3, "ceramic_surface_energy_mean_of_both_faces_J_per_m2": 1.52, "first_layer_above_highest_ceramic_atom_angstrom": 2.74, "first_layer_to_nearest_ceramic_atom": {"Sb–N": {"least_angstrom": 2.92, "mean_angstrom": 3.17, "film_atoms": 7, "film_atoms_near_the_least": 5, "near_means_within_angstrom": 0.35}, "Sb–Nb": {"least_angstrom": 2.97, "mean_angstrom": 3.07, "film_atoms": 7, "film_atoms_near_the_least": 7, "near_means_within_angstrom": 0.35}}, "in_the_top_angstrom_of_a_cell_of_the_bare_face": "1 N and 1 Nb", "area_angstrom2": 116.3, "film_principal_strains": [0.0553, -0.0292], "angle_as_laid_between_film_shortest_in_plane_bond_and_face_shortest_repeat_degrees": 11.3, "k_mesh": [6, 1, 1], "crystals": ["Sb is indexed in R-3m, with a = 4.328 Å, c = 11.344 Å, as DFT relaxed it. It started from the Crystallography Open Database's entry 9009655, which PET-MAD relaxed first."], "structure_relaxed_by_PET_MAD": {"cell_angstrom": [[3.113, 3.113, 0.0], [-18.681, 18.681, 0.0], [0.0, 0.0, 29.864]], "elements": ["N", "N", "N", "N", "N", "N", "N", "N", "N", "N", "N", "N", "Nb", "Nb", "Nb", "Nb", "Nb", "Nb", "Nb", "Nb", "Nb", "Nb", "Nb", "Nb", "N", "N", "N", "N", "N", "N", "N", "N", "N", "N", "N", "N", "Nb", "Nb", "Nb", "Nb", "Nb", "Nb", "Nb", "Nb", "Nb", "Nb", "Nb", "Nb", "N", "N", "N", "N", "N", "N", "N", "N", "N", "N", "N", "N", "Nb", "Nb", "Nb", "Nb", "Nb", "Nb", "Nb", "Nb", "Nb", "Nb", "Nb", "Nb", "N", "N", "N", "N", "N", "N", "N", "N", "N", "N", "N", "N", "Nb", "Nb", "Nb", "Nb", "Nb", "Nb", "Nb", "Nb", "Nb", "Nb", "Nb", "Nb", "Sb", "Sb", "Sb", "Sb", "Sb", "Sb", "Sb", "Sb", "Sb", "Sb", "Sb", "Sb", "Sb", "Sb", "Sb", "Sb", "Sb", "Sb", "Sb", "Sb", "Sb", "Sb", "Sb", "Sb", "Sb", "Sb", "Sb", "Sb", "Sb", "Sb", "Sb", "Sb", "Sb", "Sb", "Sb", "Sb", "Sb", "Sb", "Sb", "Sb", "Sb", "Sb"], "positions_angstrom": [[-14.027, 17.131, 5.5], [-14.027, 20.244, 5.5], [-10.914, 14.018, 5.5], [-10.914, 17.131, 5.5], [-7.8, 10.904, 5.5], [-7.8, 14.018, 5.5], [-4.687, 7.791, 5.5], [-4.687, 10.904, 5.5], [-1.573, 4.677, 5.5], [-1.573, 7.791, 5.5], [1.54, 1.564, 5.5], [1.54, 4.677, 5.5], [-12.472, 18.687, 5.794], [-15.585, 18.687, 5.794], [-9.358, 15.573, 5.794], [-12.472, 15.573, 5.794], [-6.245, 12.46, 5.794], [-9.358, 12.46, 5.794], [-3.132, 9.346, 5.794], [-6.245, 9.346, 5.794], [-0.018, 6.233, 5.794], [-3.132, 6.233, 5.794], [3.095, 3.12, 5.794], [-0.018, 3.12, 5.794], [-15.567, 15.567, 7.846], [-15.567, 18.681, 7.846], [-12.454, 12.454, 7.846], [-12.454, 15.567, 7.846], [-9.34, 9.34, 7.846], [-9.34, 12.454, 7.846], [-6.227, 6.227, 7.846], [-6.227, 9.34, 7.846], [-3.113, 3.114, 7.846], [-3.113, 6.227, 7.846], [0.0, 0.0, 7.846], [-0.0, 3.114, 7.846], [-14.01, 17.124, 7.847], [-17.124, 17.124, 7.847], [-10.897, 14.01, 7.847], [-14.011, 14.01, 7.847], [-7.784, 10.897, 7.847], [-10.897, 10.897, 7.847], [-4.67, 7.784, 7.847], [-7.784, 7.784, 7.847], [-1.557, 4.67, 7.847], [-4.67, 4.67, 7.847], [1.557, 1.557, 7.847], [-1.557, 1.557, 7.847], [-14.099, 17.232, 10.046], [-17.056, 17.036, 10.035], [-11.019, 14.064, 10.044], [-13.936, 13.914, 10.028], [-7.836, 11.018, 10.07], [-10.78, 10.848, 10.044], [-4.808, 7.9, 10.033], [-7.755, 7.704, 10.062], [-1.654, 4.776, 10.039], [-4.59, 4.604, 10.021], [1.472, 1.686, 10.067], [-1.458, 1.499, 10.073], [-15.48, 15.498, 10.19], [-15.682, 18.774, 10.201], [-12.403, 12.341, 10.183], [-12.558, 15.647, 10.2], [-9.239, 9.302, 10.281], [-9.391, 12.572, 10.219], [-6.185, 6.166, 10.207], [-6.36, 9.418, 10.278], [-3.029, 3.037, 10.232], [-3.226, 6.351, 10.122], [0.092, -0.047, 10.23], [-0.072, 3.225, 10.25], [-15.67, 15.482, 12.335], [-15.558, 18.582, 12.349], [-12.364, 12.554, 12.321], [-12.421, 15.554, 12.364], [-9.389, 9.284, 12.432], [-9.343, 12.488, 12.382], [-6.223, 6.192, 12.384], [-6.261, 9.297, 12.428], [-3.161, 3.178, 12.398], [-3.114, 6.227, 12.251], [-18.66, 18.72, 12.379], [0.046, 3.133, 12.414], [-14.054, 16.968, 12.231], [-17.178, 17.107, 12.171], [-10.787, 14.107, 12.231], [-14.027, 14.035, 12.164], [-7.873, 10.868, 12.291], [-10.893, 10.914, 12.192], [-4.671, 7.749, 12.162], [-7.788, 7.721, 12.282], [-1.531, 4.661, 12.196], [-4.697, 4.695, 12.149], [-17.019, 20.186, 12.266], [-1.607, 1.666, 12.292], [-3.01, 6.156, 15.358], [1.364, 5.267, 15.314], [-16.193, 20.052, 15.239], [-8.622, 11.087, 15.305], [-4.374, 10.314, 15.286], [-14.426, 16.246, 15.233], [-10.291, 14.917, 15.238], [-0.556, 6.893, 16.855], [0.693, 2.906, 16.829], [-16.614, 17.606, 16.648], [-6.215, 11.853, 16.837], [-4.968, 7.845, 16.744], [-12.009, 16.812, 16.69], [-10.802, 12.537, 16.688], [-2.596, 8.439, 19.073], [-1.262, 4.436, 19.073], [0.073, 0.433, 19.073], [-8.378, 13.332, 19.073], [-7.044, 9.329, 19.073], [-14.16, 18.224, 19.073], [-12.826, 14.221, 19.073], [-3.189, 6.067, 20.583], [1.259, 5.177, 20.583], [-16.088, 19.855, 20.583], [-8.971, 10.96, 20.583], [-4.523, 10.07, 20.583], [-14.753, 15.852, 20.583], [-10.306, 14.962, 20.583], [-0.669, 6.808, 22.854], [0.666, 2.805, 22.854], [-16.681, 17.483, 22.854], [-6.451, 11.701, 22.854], [-5.116, 7.698, 22.854], [-12.233, 16.593, 22.854], [-10.898, 12.59, 22.854], [-2.596, 8.439, 24.364], [-1.262, 4.436, 24.364], [0.073, 0.433, 24.364], [-8.378, 13.332, 24.364], [-7.044, 9.329, 24.364], [-14.16, 18.224, 24.364], [-12.826, 14.221, 24.364]]}, "structure_relaxed_by_DFT": {"cell_angstrom": [[3.113, 3.113, 0.0], [-18.681, 18.681, 0.0], [0.0, 0.0, 29.864]], "elements": ["N", "N", "N", "N", "N", "N", "N", "N", "N", "N", "N", "N", "Nb", "Nb", "Nb", "Nb", "Nb", "Nb", "Nb", "Nb", "Nb", "Nb", "Nb", "Nb", "N", "N", "N", "N", "N", "N", "N", "N", "N", "N", "N", "N", "Nb", "Nb", "Nb", "Nb", "Nb", "Nb", "Nb", "Nb", "Nb", "Nb", "Nb", "Nb", "N", "N", "N", "N", "N", "N", "N", "N", "N", "N", "N", "N", "Nb", "Nb", "Nb", "Nb", "Nb", "Nb", "Nb", "Nb", "Nb", "Nb", "Nb", "Nb", "N", "N", "N", "N", "N", "N", "N", "N", "N", "N", "N", "N", "Nb", "Nb", "Nb", "Nb", "Nb", "Nb", "Nb", "Nb", "Nb", "Nb", "Nb", "Nb", "Sb", "Sb", "Sb", "Sb", "Sb", "Sb", "Sb", "Sb", "Sb", "Sb", "Sb", "Sb", "Sb", "Sb", "Sb", "Sb", "Sb", "Sb", "Sb", "Sb", "Sb", "Sb", "Sb", "Sb", "Sb", "Sb", "Sb", "Sb", "Sb", "Sb", "Sb", "Sb", "Sb", "Sb", "Sb", "Sb", "Sb", "Sb", "Sb", "Sb", "Sb", "Sb"], "positions_angstrom": [[-14.027, 17.131, 5.5], [-14.027, 20.244, 5.5], [-10.914, 14.018, 5.5], [-10.914, 17.131, 5.5], [-7.8, 10.904, 5.5], [-7.8, 14.018, 5.5], [-4.687, 7.791, 5.5], [-4.687, 10.904, 5.5], [-1.573, 4.677, 5.5], [-1.573, 7.791, 5.5], [1.54, 1.564, 5.5], [1.54, 4.677, 5.5], [-12.472, 18.687, 5.794], [-15.585, 18.687, 5.794], [-9.358, 15.573, 5.794], [-12.472, 15.573, 5.794], [-6.245, 12.46, 5.794], [-9.358, 12.46, 5.794], [-3.132, 9.346, 5.794], [-6.245, 9.346, 5.794], [-0.018, 6.233, 5.794], [-3.132, 6.233, 5.794], [3.095, 3.12, 5.794], [-0.018, 3.12, 5.794], [-15.567, 15.567, 7.846], [-15.567, 18.681, 7.846], [-12.454, 12.454, 7.846], [-12.454, 15.567, 7.846], [-9.34, 9.34, 7.846], [-9.34, 12.454, 7.846], [-6.227, 6.227, 7.846], [-6.227, 9.34, 7.846], [-3.113, 3.114, 7.846], [-3.113, 6.227, 7.846], [0.0, 0.0, 7.846], [0.0, 3.114, 7.846], [-14.01, 17.124, 7.847], [-17.124, 17.124, 7.847], [-10.897, 14.01, 7.847], [-14.011, 14.01, 7.847], [-7.784, 10.897, 7.847], [-10.897, 10.897, 7.847], [-4.67, 7.784, 7.847], [-7.784, 7.784, 7.847], [-1.557, 4.67, 7.847], [-4.67, 4.67, 7.847], [1.557, 1.557, 7.847], [-1.557, 1.557, 7.847], [-14.05, 17.266, 10.027], [-17.074, 16.993, 10.037], [-11.064, 14.007, 10.028], [-14.014, 13.829, 10.039], [-7.761, 11.092, 10.032], [-10.685, 10.936, 10.036], [-4.693, 7.966, 10.041], [-7.783, 7.661, 10.029], [-1.768, 4.669, 10.041], [-4.722, 4.49, 10.035], [1.516, 1.724, 10.035], [-1.397, 1.55, 10.048], [-15.422, 15.538, 10.126], [-15.709, 18.736, 10.137], [-12.446, 12.277, 10.137], [-12.62, 15.56, 10.146], [-9.155, 9.361, 10.162], [-9.311, 12.67, 10.127], [-6.105, 6.252, 10.138], [-6.397, 9.382, 10.169], [-3.128, 2.926, 10.161], [-3.335, 6.217, 10.084], [0.142, -0.019, 10.169], [-0.024, 3.297, 10.182], [-15.666, 15.552, 12.267], [-15.522, 18.595, 12.289], [-12.401, 12.542, 12.273], [-12.368, 15.57, 12.32], [-9.35, 9.296, 12.313], [-9.334, 12.464, 12.303], [-6.241, 6.141, 12.345], [-6.253, 9.351, 12.372], [-3.18, 3.172, 12.363], [-3.188, 6.248, 12.205], [-18.701, 18.776, 12.323], [0.041, 3.132, 12.343], [-13.997, 16.98, 12.182], [-17.183, 17.177, 12.133], [-10.794, 14.08, 12.195], [-14.006, 14.118, 12.15], [-7.831, 10.871, 12.199], [-10.922, 10.91, 12.124], [-4.773, 7.78, 12.125], [-7.728, 7.715, 12.213], [-1.567, 4.69, 12.173], [-4.686, 4.667, 12.119], [-17.024, 20.194, 12.209], [-1.647, 1.668, 12.228], [-2.625, 5.902, 15.045], [1.458, 5.124, 15.23], [-16.226, 19.866, 15.062], [-8.556, 10.967, 15.18], [-4.311, 10.255, 15.114], [-14.337, 15.945, 15.073], [-10.141, 14.794, 15.099], [-0.36, 6.771, 16.701], [0.773, 2.762, 16.717], [-16.672, 17.306, 16.278], [-6.151, 11.74, 16.704], [-4.776, 7.653, 16.286], [-11.912, 16.56, 16.529], [-10.643, 12.423, 16.546], [-2.498, 8.308, 18.791], [-1.164, 4.305, 18.791], [0.17, 0.302, 18.791], [-8.28, 13.2, 18.791], [-6.946, 9.197, 18.791], [-14.062, 18.093, 18.791], [-12.728, 14.09, 18.791], [-3.091, 5.936, 20.301], [1.357, 5.046, 20.301], [-15.99, 19.724, 20.301], [-8.873, 10.828, 20.301], [-4.426, 9.939, 20.301], [-14.656, 15.721, 20.301], [-10.208, 14.831, 20.301], [-0.571, 6.677, 22.572], [0.764, 2.674, 22.572], [-16.583, 17.352, 22.572], [-6.353, 11.57, 22.572], [-5.019, 7.567, 22.572], [-12.135, 16.462, 22.572], [-10.801, 12.459, 22.572], [-2.498, 8.308, 24.082], [-1.164, 4.305, 24.082], [0.17, 0.302, 24.082], [-8.28, 13.2, 24.082], [-6.946, 9.197, 24.082], [-14.062, 18.093, 24.082], [-12.728, 14.09, 24.082]]}, "work_of_adhesion_is_capped": "The calculated work to part is larger than the metal's own work of cohesion, so the work of adhesion is the latter. The work to part is the interface's, and a margin of under about 0.1 J/m² doesn't settle which would break first.", "run_times": ["search of a film's placings with PET-MAD (138 atoms): 83 s on 16 vCPUs (Intel Xeon).", "r²SCAN+rVV10 relaxation of a slab, 5 runs (42 to 138 atoms): 44 to 976 s each on 16 vCPUs (AMD EPYC, Intel Xeon)."]}